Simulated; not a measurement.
{"material": "amorphous SiO₂/largely crystalline HfO₂ with an oxide layer of 75% Lu and 25% Ba", "family": "dipole layers between amorphous silica and largely crystalline hafnia", "design": {"dopant": "Lu", "codopant": "Ba", "share": 25}, "added_cations_1e14_per_cm2": {"Ba": 1.81, "Lu": 5.44}, "method": "Learned potentials made this structure. NEP89 quenched the two films, and PET-MAD relaxed them, and then, with every mass set to 25 u, melted the middle of the stack at 5000 K, held it at 3200 K for 4.5 ps, cooled it to 1400 K in 9 ps and then to 100 K, and relaxed it. r²SCAN at 500 eV (PAW, Γ point, dipole correction) then relaxed it for up to 12 steps, towards 0.12 eV/Å. Atoms tagged 0 stayed where the potentials put them, and those tagged 2 moved as one body. The undoped stacks' and crystalline oxides' values were calculated beforehand in the DFT code, with the same PAW files. A threshold shift is the vacuum step of a blank, which is the same stack with a layer of HfO₂, less this stack's.", "check_against_measurements": "This method missed its check: for six elements, differences between mean shifts were 0.32 V off, where 0.25 was allowed and predicting no change gives 0.44. That supports a large change's direction, and not its size. The other quantities are unchecked. No measured shift was compared for Ba. No measured shift was compared for Lu.", "limits": "There is no silicon channel, gate metal or fixed charge, and the layer was put at the interface by hand. The potentials have no explicit long-range electrostatics. PET-MAD's energies favour large dipoles more than r²SCAN's do, so it probably exaggerates differences between layers. The slab's free faces can set its gap. The melt's height is fixed by an assumed volume for each oxide, which the added thickness mostly repeats.", "note": "This is one small glass. Its step scatters from glass to glass by 0.6 to 1.2 V, depending on the layer, so only the mean of many is a prediction. A state's shares are as the DFT code divides it among the atoms, and another division would give other shares.", "zero_of_the_shifts": "The blank only adds HfO₂ to HfO₂, which should shift nothing, yet its vacuum step lies 0.26 ± 0.05 V from that of the stack with no layer, for an unknown cause. So the zero of these shifts is unsure by about that much, and those from the blank were mostly more negative than the measured ones.", "threshold_shift_of_all_cells_V": {"mean": -0.548, "standard_error": 0.073, "cells": 128, "mean_from_the_stack_with_no_layer": -0.284}, "r2SCAN": {"vacuum_step_hafnia_less_silica_eV": 0.669, "slab_gap_eV": 3.412, "highest_filled_state_shares": {"O": 0.95, "Si": 0.0, "Hf": 0.05, "Ba": 0.0, "Lu": 0.0}, "lowest_empty_state_shares": {"O": 0.68, "Si": 0.24, "Hf": 0.01, "Ba": 0.03, "Lu": 0.03}, "threshold_shift_V": -2.008, "largest_force_left_eV_per_angstrom": 0.126, "dopants": {"Ba": {"effective_coordination_number": 5.51, "oxygen_bond_angstrom": 2.723, "share_of_its_oxygens_on_Si": 0.43, "share_of_its_oxygens_on_Hf": 0.57}, "Lu": {"effective_coordination_number": 5.05, "oxygen_bond_angstrom": 2.19, "share_of_its_oxygens_on_Si": 0.48, "share_of_its_oxygens_on_Hf": 0.63}}, "Si_O_Si_bridges": 40, "oxygens_on_one_Si": 15, "O_O_bonds": 0}, "structure_from_the_learned_potentials": {"cell_angstrom": [10.5, 10.5, 30.0], "elements": "O Si O O O O Si O O O Si O O O Si O O Si O Si O Si O O O Si O Si Si O Si Si O O O O Si O O O O O Si O O O O O Si Si Si Si O O O O O O O O Si O O Si Si Si O O Si O Si O Hf O O O Hf Hf Hf O O O Hf Hf O O O Hf Hf O O Hf O O O O Hf O O Hf Hf Hf O O O O O O Hf O Hf O O O O O Hf O Hf Hf O Hf O Hf O O O O O O Hf O Hf O O O O O Hf Hf O O O O Ba O Lu O O Lu O O O Ba O O O O Lu O Lu Lu Lu", "tags": "1010111101100101101110101000101111011100001000010010101001000001011011002222222111221221121211111221122211222111212121212121212122112212121112111111111111111111111", "positions_angstrom": [[7.553, 4.747, 12.33], [9.276, 6.598, 9.13], [1.67, 10.222, 10.868], [2.996, 5.014, 5.413], [5.747, 10.312, 13.231], [5.192, 7.418, 18.493], [8.866, 5.483, 11.967], [10.481, 8.581, 11.872], [1.563, 6.036, 7.144], [8.752, 6.301, 10.583], [0.228, 10.2, 11.633], [9.256, 2.443, 7.698], [2.486, 1.594, 9.137], [4.534, 6.105, 20.939], [8.118, 1.306, 7.586], [7.321, 0.199, 11.373], [10.076, 2.276, 16.706], [5.619, 5.34, 8.684], [4.034, 0.799, 11.329], [2.954, 0.454, 10.194], [3.173, 9.723, 13.277], [3.418, 9.474, 7.667], [3.926, 1.762, 13.721], [8.483, 7.932, 8.612], [8.004, 3.825, 15.795], [4.455, 5.193, 6.116], [5.246, 6.572, 5.754], [1.819, 4.564, 6.48], [3.756, 1.867, 15.331], [4.248, 5.209, 7.774], [4.246, 0.367, 12.913], [10.445, 3.174, 10.46], [2.027, 4.307, 13.169], [10.248, 4.491, 11.609], [0.328, 7.123, 9.076], [3.773, 5.895, 16.608], [9.611, 8.145, 13.218], [0.972, 2.485, 11.504], [0.644, 3.569, 8.985], [4.739, 2.2, 7.83], [10.146, 8.079, 6.702], [4.772, 8.794, 7.091], [6.889, 9.459, 12.42], [6.522, 4.073, 8.165], [7.016, 1.912, 6.553], [3.622, 9.763, 9.27], [6.17, 6.789, 8.212], [8.95, 2.554, 10.502], [5.922, 2.996, 7.074], [5.887, 7.631, 6.838], [8.256, 1.033, 10.367], [8.675, 8.676, 7.186], [0.155, 8.253, 14.443], [8.685, 10.321, 7.235], [0.223, 0.308, 13.141], [0.257, 4.085, 6.377], [2.465, 3.141, 7.002], [9.305, 6.559, 13.092], [2.119, 8.528, 7.52], [7.323, 1.287, 9.001], [10.026, 3.853, 7.831], [3.101, 0.407, 6.934], [5.366, 3.873, 5.814], [4.228, 4.413, 17.047], [0.922, 7.451, 7.583], [6.633, 4.743, 15.618], [4.892, 0.975, 15.976], [9.201, 5.213, 8.231], [0.74, 3.524, 12.806], [5.283, 5.453, 10.255], [3.167, 1.871, 7.682], [7.318, 8.254, 6.348], [9.684, 2.48, 23.057], [8.329, 9.483, 24.518], [3.078, 5.979, 24.528], [8.329, 5.979, 24.519], [9.697, 5.978, 23.051], [7.027, 4.227, 24.157], [9.697, 9.48, 23.049], [6.611, 3.788, 20.222], [4.083, 2.124, 20.936], [7.937, 0.854, 16.151], [1.782, 7.729, 24.158], [7.034, 7.73, 24.149], [9.46, 6.26, 17.572], [8.27, 0.743, 22.567], [5.879, 2.481, 24.586], [7.899, 2.453, 17.456], [5.67, 7.502, 20.436], [3.021, 4.222, 22.577], [5.814, 3.979, 16.908], [1.774, 0.731, 24.165], [7.408, 6.499, 19.734], [1.703, 9.314, 20.656], [1.772, 6.921, 19.059], [9.966, 6.021, 20.841], [3.228, 7.556, 17.918], [0.626, 2.48, 24.587], [5.55, 4.227, 22.773], [1.47, 1.798, 17.604], [8.365, 4.6, 20.352], [4.444, 5.98, 23.055], [0.301, 4.227, 22.774], [5.889, 5.985, 24.577], [3.778, 6.53, 13.012], [6.313, 1.648, 18.445], [3.033, 7.732, 22.573], [5.548, 0.734, 22.773], [4.432, 2.481, 23.064], [9.562, 9.449, 20.926], [9.893, 0.857, 20.391], [8.817, 3.886, 18.533], [5.89, 9.478, 24.579], [4.678, 9.405, 20.825], [5.559, 7.731, 22.761], [5.671, 4.857, 14.348], [7.027, 0.732, 24.156], [2.279, 1.235, 15.735], [4.444, 9.481, 23.057], [8.868, 9.945, 17.341], [3.07, 2.482, 24.546], [0.341, 7.968, 20.21], [8.271, 4.22, 22.569], [5.075, 2.853, 19.468], [0.637, 5.983, 24.582], [1.391, 3.672, 17.844], [3.078, 9.482, 24.529], [9.596, 2.741, 20.933], [0.3, 0.734, 22.774], [3.019, 0.743, 22.578], [0.133, 7.564, 16.48], [6.327, 8.041, 11.944], [1.776, 4.227, 24.164], [8.321, 2.481, 24.537], [10.221, 8.695, 18.407], [0.311, 7.73, 22.764], [3.552, 1.448, 18.498], [8.284, 7.732, 22.564], [3.099, 0.135, 20.233], [7.571, 7.171, 17.731], [0.054, 10.306, 16.164], [0.636, 9.477, 24.58], [1.162, 1.177, 19.519], [7.082, 9.177, 18.042], [2.816, 7.597, 11.139], [10.252, 3.1, 13.955], [5.756, 5.96, 12.318], [2.153, 8.249, 16.322], [6.855, 6.222, 16.221], [2.92, 5.526, 14.59], [3.545, 3.452, 15.854], [8.295, 9.14, 13.288], [3.448, 9.464, 18.46], [1.796, 4.503, 20.345], [8.696, 8.248, 16.267], [3.921, 4.238, 18.604], [0.914, 5.861, 15.685], [8.865, 0.981, 18.74], [5.238, 10.466, 17.715], [9.678, 0.199, 10.475], [9.601, 1.289, 14.835], [10.195, 4.446, 16.714], [1.718, 9.762, 14.803]]}, "structure_after_r2SCAN": {"cell_angstrom": [10.5, 10.5, 30.0], "elements": "O Si O O O O Si O O O Si O O O Si O O Si O Si O Si O O O Si O Si Si O Si Si O O O O Si O O O O O Si O O O O O Si Si Si Si O O O O O O O O Si O O Si Si Si O O Si O Si O Hf O O O Hf Hf Hf O O O Hf Hf O O O Hf Hf O O Hf O O O O Hf O O Hf Hf Hf O O O O O O Hf O Hf O O O O O Hf O Hf Hf O Hf O Hf O O O O O O Hf O Hf O O O O O Hf Hf O O O O Ba O Lu O O Lu O O O Ba O O O O Lu O Lu Lu Lu", "tags": "1010111101100101101110101000101111011100001000010010101001000001011011002222222111221221121211111221122211222111212121212121212122112212121112111111111111111111111", "positions_angstrom": [[7.594, 4.742, 12.367], [9.276, 6.598, 9.13], [1.688, 10.218, 10.809], [2.996, 5.014, 5.413], [5.796, 10.272, 13.125], [5.135, 7.845, 18.288], [8.876, 5.501, 11.951], [10.379, 8.617, 11.66], [1.563, 6.036, 7.144], [8.704, 6.28, 10.552], [0.199, 10.224, 11.459], [9.256, 2.443, 7.698], [2.486, 1.594, 9.137], [4.525, 6.302, 20.612], [8.118, 1.306, 7.586], [7.458, 0.206, 11.37], [10.263, 2.272, 16.506], [5.619, 5.34, 8.684], [4.099, 0.86, 11.249], [2.979, 0.461, 10.183], [3.212, 9.777, 13.126], [3.418, 9.474, 7.667], [4.101, 1.787, 13.644], [8.483, 7.932, 8.612], [8.004, 3.765, 15.568], [4.455, 5.193, 6.116], [5.246, 6.572, 5.754], [1.819, 4.564, 6.48], [3.886, 1.792, 15.256], [4.248, 5.209, 7.774], [4.328, 0.389, 12.818], [10.471, 3.2, 10.47], [2.15, 4.612, 12.87], [10.267, 4.545, 11.562], [0.328, 7.123, 9.076], [3.826, 5.924, 16.535], [9.654, 8.193, 13.094], [1.069, 2.592, 11.481], [0.644, 3.569, 8.985], [4.739, 2.2, 7.83], [10.146, 8.079, 6.702], [4.772, 8.794, 7.091], [6.976, 9.446, 12.368], [6.522, 4.073, 8.165], [7.016, 1.912, 6.553], [3.622, 9.763, 9.27], [6.17, 6.789, 8.212], [8.979, 2.57, 10.54], [5.922, 2.996, 7.074], [5.887, 7.631, 6.838], [8.305, 1.054, 10.323], [8.675, 8.676, 7.186], [0.352, 8.271, 14.157], [8.685, 10.321, 7.235], [0.147, 0.395, 12.912], [0.257, 4.085, 6.377], [2.465, 3.141, 7.002], [9.35, 6.599, 13.024], [2.119, 8.528, 7.52], [7.323, 1.287, 9.001], [10.026, 3.853, 7.831], [3.101, 0.407, 6.934], [5.366, 3.873, 5.814], [4.263, 4.436, 16.951], [0.922, 7.451, 7.583], [6.643, 4.696, 15.477], [4.933, 0.785, 15.88], [9.201, 5.213, 8.231], [0.9, 3.705, 12.723], [5.297, 5.43, 10.245], [3.167, 1.871, 7.682], [7.318, 8.254, 6.348], [9.544, 2.63, 22.758], [8.189, 9.634, 24.218], [2.938, 6.129, 24.228], [8.188, 6.129, 24.22], [9.556, 6.128, 22.751], [6.887, 4.377, 23.857], [9.556, 9.631, 22.749], [6.653, 3.814, 19.918], [4.016, 2.262, 20.675], [8.036, 0.925, 15.944], [1.642, 7.879, 23.858], [6.893, 7.88, 23.849], [9.544, 6.236, 17.245], [8.13, 0.894, 22.268], [5.739, 2.632, 24.286], [7.942, 2.411, 17.353], [5.728, 7.658, 20.212], [2.88, 4.372, 22.277], [5.857, 3.996, 16.818], [1.634, 0.882, 23.865], [7.356, 6.53, 19.398], [1.342, 9.805, 20.352], [1.78, 7.074, 19.053], [9.862, 6.165, 20.558], [3.184, 7.664, 17.836], [0.486, 2.63, 24.288], [5.409, 4.377, 22.473], [1.638, 2.064, 17.359], [8.39, 4.62, 20.065], [4.304, 6.13, 22.756], [0.16, 4.377, 22.475], [5.748, 6.135, 24.278], [3.908, 6.734, 13.004], [6.388, 1.549, 18.288], [2.893, 7.882, 22.274], [5.408, 0.884, 22.473], [4.292, 2.631, 22.765], [9.389, 9.547, 20.627], [10.108, 0.89, 20.167], [8.891, 3.932, 18.247], [5.75, 9.628, 24.279], [4.603, 9.596, 20.515], [5.419, 7.881, 22.462], [5.587, 4.818, 14.266], [6.887, 0.882, 23.857], [2.359, 1.237, 15.54], [4.304, 9.631, 22.757], [8.948, 9.971, 17.079], [2.93, 2.633, 24.246], [0.249, 8.09, 20.03], [8.131, 4.371, 22.269], [5.128, 2.836, 19.234], [0.497, 6.133, 24.282], [1.482, 3.94, 17.469], [2.938, 9.633, 24.23], [9.566, 2.791, 20.643], [0.16, 0.884, 22.474], [2.879, 0.893, 22.279], [0.183, 7.558, 16.204], [6.482, 8.027, 11.842], [1.635, 4.377, 23.864], [8.18, 2.632, 24.237], [10.193, 8.637, 18.146], [0.171, 7.88, 22.465], [3.666, 1.516, 18.25], [8.144, 7.882, 22.264], [3.025, 0.363, 19.97], [7.728, 7.179, 17.455], [0.066, 10.275, 15.838], [0.496, 9.627, 24.281], [1.284, 1.614, 19.28], [7.22, 9.167, 17.784], [2.614, 7.571, 11.231], [10.532, 3.284, 13.969], [5.793, 5.996, 12.284], [2.208, 8.206, 16.136], [6.905, 6.198, 16.009], [3.05, 5.622, 14.504], [3.636, 3.369, 15.814], [8.346, 9.158, 13.268], [3.194, 9.595, 18.256], [1.685, 4.56, 20.047], [8.785, 8.25, 15.946], [3.953, 4.267, 18.501], [0.979, 5.89, 15.36], [9.04, 0.982, 18.489], [5.263, 10.298, 17.694], [9.737, 0.247, 10.232], [9.676, 1.376, 14.647], [10.211, 4.432, 16.294], [1.833, 9.779, 14.722]]}, "run_times": ["melt and quench of 2 cells with the learned potential PET-MAD, 64 runs (163 atoms): 1,997 to 6,034 s each on 4 vCPUs (AMD EPYC, Intel Xeon).", "r²SCAN relaxation, 128 runs (163 atoms): 150 to 2,032 s each on 16 vCPUs (AMD EPYC, Intel Xeon).", "HSE06 single point, 4 runs (163 atoms): 460 to 1,134 s each on 16 vCPUs (AMD EPYC, Intel Xeon)."]}